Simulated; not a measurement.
{"formula": "Ca3LaIr2", "space_group": "C2/m", "property": "Bader charges", "method": {"name": "r²SCAN, with Bader's analysis of the density", "program": "our DFT code", "known_error": "In our tests on over 100 crystals, our DFT code's and VASP's mean charges of an element differed by 0.01 e in the median, and by about 0.3 e at most, in perchlorates, where our DFT code's match a calculation with all the electrons."}, "notes": ["Sites are numbered by element in the order of the structure's list, and are given only where an element's atoms differ by 0.05 e or more.", "A Bader charge is not an oxidation state: in a salt it's usually smaller, and in an alloy it also counts how the atoms share the space.", "Our own script averages the atoms' charges, and gives any maximum of the density on a bond between two like atoms of a non-metal or metalloid to those atoms.", "Electrons between the atoms, as in an electride, count as an atom's unless the density has a maximum there.", "The values leave out spin–orbit coupling."], "structure": {"cell": {"a": 19.922, "b": 4.148, "c": 8.268, "beta": 111.79}, "sites": [["Ca", "4i", 0.0251, 0, 0.3332], ["Ca", "4i", 0.3217, 0, 0.5622], ["Ca", "4i", 0.3993, 0, 0.9933], ["La", "4i", 0.1891, 0, 0.798], ["Ir", "4i", 0.203, 0, 0.2012], ["Ir", "4i", 0.4289, 0, 0.3815]], "relaxed_in": "r²SCAN", "starting_structure": "a calculated one from the Alexandria database"}, "values": {"mean_charges_e": {"Ca": 1.13, "La": 1.27, "Ir": -2.34}, "charges_of_unlike_sites_e": {"Ca1": 1.22, "Ca2": 1.2, "Ca3": 0.98, "Ir1": -2.5, "Ir2": -2.17}, "mean_basin_volumes_Å3": {"Ca": 18.2, "La": 23.9, "Ir": 40.1}}, "ground_state": {"method": "r²SCAN", "program": "our DFT code", "energy_above_hull_meV_per_atom": 31, "magnetic_order": "none"}, "run_times": {"this_property": ["Our DFT code, r²SCAN single point with Bader charges (12 atoms, 288 k-points): 22 s on 16 vCPUs (AMD EPYC)."]}}